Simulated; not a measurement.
{"series": "A free film of ZrO2 with faces that come from the fluorite cube's {100}, 6 layers of cations thick, at its crystal's own lattice, with 2 × (HF taken up) on each face of the cell", "what_changes": "the phase and its face", "about": "These values are gathered from the members' own records, and the series may have further members that aren't given here. A pair of members is compared in the methods that have both. The methods disagree on it if two put it in opposite orders, each by more than any stated margin, and it's otherwise too close to tell if one is within that margin. Signs are counted likewise. A percentage is null where the mean size is within the margin. Agreement between methods doesn't show that they're right.", "quantities": [{"quantity": "the mean surface energy of its two faces, against free HF at 0 K, in J/m²", "methods_and_checks": ["Single points, in VASP unless another code is named, on r²SCAN+rVV10 structures that the learned potential PET-MAD searched, at 0 K with static nuclei. One-shot HSE06 is HSE06's energy and levels on r²SCAN+rVV10's orbitals, without self-consistency. It hasn't been checked against measurements. A search with twice the effort, from another seed, found a lower form, by over 0.02 J/m², in 3 of 34 films with an ending or moved ions that keep their phase. The largest gain was 0.09 J/m², or 8% of their mean surface energy. The records give the forms so found, but a film with no such start may have missed as much."], "members": [{"member": "antipolar orthorhombic (Pbca), (100)", "note": "It lies on another cut of the crystal than the one that breaks the fewest bonds, on which it ended higher or left its phase. Like films may lie on either cut, and a difference between them can be mainly due to that. The bare film that its change counts from lies on another cut of the crystal, so that change includes rearranging the film from one cut to the other. The bare film that its change counts from is only metastable, 0.33 J/m² over one that has left the phase, in r²SCAN+rVV10.", "r²SCAN+rVV10": -0.893, "r²SCAN": -0.991, "PBEsol": -0.839, "LDA": -1.072, "one-shot HSE06": -0.866, "HSE06": -0.871}, {"member": "monoclinic (P2₁/c), (001)", "r²SCAN+rVV10": -0.698, "r²SCAN": -0.788, "PBEsol": -0.672, "LDA": -0.876, "one-shot HSE06": -0.672, "HSE06": -0.678}, {"member": "monoclinic (P2₁/c), (010)", "r²SCAN+rVV10": -0.847, "r²SCAN": -0.928, "PBEsol": -0.844, "LDA": -1.086, "one-shot HSE06": -0.821, "HSE06": -0.826}, {"member": "monoclinic (P2₁/c), (100)", "note": "It lies on another cut of the crystal than the one that breaks the fewest bonds, on which it ended higher or left its phase. Like films may lie on either cut, and a difference between them can be mainly due to that. The bare film that its change counts from lies on another cut of the crystal, so that change includes rearranging the film from one cut to the other.", "r²SCAN+rVV10": -0.936, "r²SCAN": -1.031, "PBEsol": -0.875, "LDA": -1.079, "one-shot HSE06": -0.926, "HSE06": -0.931}, {"member": "polar orthorhombic (Pca2₁), (001)", "note": "It has left its phase, as it was cut."}, {"member": "polar orthorhombic (Pca2₁), (010)", "note": "It lies on another cut of the crystal than the one that breaks the fewest bonds, on which it ended higher or left its phase. Like films may lie on either cut, and a difference between them can be mainly due to that. The bare film that its change counts from lies on another cut of the crystal, so that change includes rearranging the film from one cut to the other. The bare film that its change counts from is only metastable, 0.37 J/m² over one that has left the phase, in r²SCAN+rVV10.", "r²SCAN+rVV10": -0.936, "r²SCAN": -1.028, "PBEsol": -0.874, "LDA": -1.111, "one-shot HSE06": -0.896, "HSE06": -0.9}, {"member": "polar orthorhombic (Pca2₁), (100)", "note": "The bare film that its change counts from is only metastable, 0.03 J/m² over one that has left the phase, in r²SCAN+rVV10.", "r²SCAN+rVV10": -0.821, "r²SCAN": -0.909, "PBEsol": -0.803, "LDA": -1.037, "one-shot HSE06": -0.792, "HSE06": -0.797}, {"member": "tetragonal (P4₂/nmc), (001)", "note": "A film that we count as having left this phase is 0.45 J/m² lower in r²SCAN+rVV10. Any faces with which it leaves its phase are passed over, so its faces needn't be those that it has at other thicknesses. The bare film that its change counts from is only metastable, 0.03 J/m² over one that has left the phase, in r²SCAN+rVV10.", "r²SCAN+rVV10": -0.537, "r²SCAN": -0.62, "PBEsol": -0.535, "LDA": -0.839, "one-shot HSE06": -0.455, "HSE06": -0.461}, {"member": "tetragonal (P4₂/nmc), (110)", "note": "A film that we count as having left this phase is 0.02 J/m² lower in r²SCAN+rVV10. The bare film that its change counts from is only metastable, 0.54 J/m² over one that has left the phase, in r²SCAN+rVV10.", "r²SCAN+rVV10": -1.002, "r²SCAN": -1.082, "PBEsol": -0.949, "LDA": -1.207, "one-shot HSE06": -0.917, "HSE06": -0.922}], "agreement": {"margin": 0.02, "all methods": {"on_each_member's_sign": {"agree": 8, "disagree": 0}, "on_each_pair's_order": {"agree": 22, "disagree": 1, "too_close_to_tell": 5}}, "r²SCAN against r²SCAN+rVV10": {"on_each_member's_sign": {"agree": 8, "disagree": 0}, "on_each_pair's_order": {"agree": 26, "disagree": 0, "too_close_to_tell": 2}, "mean_difference": -0.0884, "mean_absolute_difference_as_percent_of_the_mean_size": 10.6, "mean_absolute_difference_in_changes_between_members_as_percent_of_their_mean_size": 4.7}, "PBEsol against r²SCAN+rVV10": {"on_each_member's_sign": {"agree": 8, "disagree": 0}, "on_each_pair's_order": {"agree": 26, "disagree": 0, "too_close_to_tell": 2}, "mean_difference": 0.0349, "mean_absolute_difference_as_percent_of_the_mean_size": 4.2, "mean_absolute_difference_in_changes_between_members_as_percent_of_their_mean_size": 17.5}, "LDA against r²SCAN+rVV10": {"on_each_member's_sign": {"agree": 8, "disagree": 0}, "on_each_pair's_order": {"agree": 24, "disagree": 0, "too_close_to_tell": 4}, "mean_difference": -0.205, "mean_absolute_difference_as_percent_of_the_mean_size": 24.5, "mean_absolute_difference_in_changes_between_members_as_percent_of_their_mean_size": 32.5}, "one-shot HSE06 against r²SCAN+rVV10": {"on_each_member's_sign": {"agree": 8, "disagree": 0}, "on_each_pair's_order": {"agree": 26, "disagree": 0, "too_close_to_tell": 2}, "mean_difference": 0.0406, "mean_absolute_difference_as_percent_of_the_mean_size": 4.9, "mean_absolute_difference_in_changes_between_members_as_percent_of_their_mean_size": 17.6}, "HSE06 against r²SCAN+rVV10": {"on_each_member's_sign": {"agree": 8, "disagree": 0}, "on_each_pair's_order": {"agree": 26, "disagree": 0, "too_close_to_tell": 2}, "mean_difference": 0.0355, "mean_absolute_difference_as_percent_of_the_mean_size": 4.3, "mean_absolute_difference_in_changes_between_members_as_percent_of_their_mean_size": 17.6}}}, {"quantity": "the film's energy over the compound's usual crystal, against free HF at 0 K, in meV per cation", "methods_and_checks": ["Single points, in VASP unless another code is named, on r²SCAN+rVV10 structures that the learned potential PET-MAD searched, at 0 K with static nuclei. One-shot HSE06 is HSE06's energy and levels on r²SCAN+rVV10's orbitals, without self-consistency. It hasn't been checked against measurements. A search with twice the effort, from another seed, found a lower form, by over 0.02 J/m², in 3 of 34 films with an ending or moved ions that keep their phase. The largest gain was 0.09 J/m², or 8% of their mean surface energy. The records give the forms so found, but a film with no such start may have missed as much."], "members": [{"member": "antipolar orthorhombic (Pbca), (100)", "note": "It lies on another cut of the crystal than the one that breaks the fewest bonds, on which it ended higher or left its phase. Like films may lie on either cut, and a difference between them can be mainly due to that. The bare film that its change counts from lies on another cut of the crystal, so that change includes rearranging the film from one cut to the other. The bare film that its change counts from is only metastable, 0.33 J/m² over one that has left the phase, in r²SCAN+rVV10.", "r²SCAN+rVV10": -227.6, "r²SCAN": -236.2, "PBEsol": -192.6, "LDA": -271.9, "one-shot HSE06": -186.7, "HSE06": -187.4}, {"member": "monoclinic (P2₁/c), (001)", "r²SCAN+rVV10": -194.9, "r²SCAN": -220.0, "PBEsol": -187.6, "LDA": -244.8, "one-shot HSE06": -187.7, "HSE06": -189.4}, {"member": "monoclinic (P2₁/c), (010)", "r²SCAN+rVV10": -236.2, "r²SCAN": -258.6, "PBEsol": -235.2, "LDA": -302.9, "one-shot HSE06": -228.9, "HSE06": -230.3}, {"member": "monoclinic (P2₁/c), (100)", "note": "It lies on another cut of the crystal than the one that breaks the fewest bonds, on which it ended higher or left its phase. Like films may lie on either cut, and a difference between them can be mainly due to that. The bare film that its change counts from lies on another cut of the crystal, so that change includes rearranging the film from one cut to the other.", "r²SCAN+rVV10": -269.7, "r²SCAN": -297.1, "PBEsol": -252.1, "LDA": -310.8, "one-shot HSE06": -266.9, "HSE06": -268.1}, {"member": "polar orthorhombic (Pca2₁), (001)", "note": "It has left its phase, as it was cut.", "r²SCAN+rVV10": -245.2, "r²SCAN": -263.9, "PBEsol": -230.9, "LDA": -315.3, "one-shot HSE06": -238.7, "HSE06": -239.6}, {"member": "polar orthorhombic (Pca2₁), (010)", "note": "It lies on another cut of the crystal than the one that breaks the fewest bonds, on which it ended higher or left its phase. Like films may lie on either cut, and a difference between them can be mainly due to that. The bare film that its change counts from lies on another cut of the crystal, so that change includes rearranging the film from one cut to the other. The bare film that its change counts from is only metastable, 0.37 J/m² over one that has left the phase, in r²SCAN+rVV10.", "r²SCAN+rVV10": -226.4, "r²SCAN": -236.9, "PBEsol": -191.6, "LDA": -269.9, "one-shot HSE06": -187.4, "HSE06": -188.3}, {"member": "polar orthorhombic (Pca2₁), (100)", "note": "The bare film that its change counts from is only metastable, 0.03 J/m² over one that has left the phase, in r²SCAN+rVV10.", "r²SCAN+rVV10": -185.0, "r²SCAN": -193.3, "PBEsol": -162.7, "LDA": -237.5, "one-shot HSE06": -149.6, "HSE06": -150.6}, {"member": "tetragonal (P4₂/nmc), (001)", "note": "A film that we count as having left this phase is 0.45 J/m² lower in r²SCAN+rVV10. Any faces with which it leaves its phase are passed over, so its faces needn't be those that it has at other thicknesses. The bare film that its change counts from is only metastable, 0.03 J/m² over one that has left the phase, in r²SCAN+rVV10.", "r²SCAN+rVV10": -83.5, "r²SCAN": -86.8, "PBEsol": -65.0, "LDA": -170.8, "one-shot HSE06": -25.8, "HSE06": -28.7}, {"member": "tetragonal (P4₂/nmc), (110)", "note": "A film that we count as having left this phase is 0.02 J/m² lower in r²SCAN+rVV10. The bare film that its change counts from is only metastable, 0.54 J/m² over one that has left the phase, in r²SCAN+rVV10.", "r²SCAN+rVV10": -215.0, "r²SCAN": -218.0, "PBEsol": -182.5, "LDA": -277.3, "one-shot HSE06": -155.8, "HSE06": -158.4}], "agreement": {"margin": 3.0, "all methods": {"on_each_member's_sign": {"agree": 9, "disagree": 0}, "on_each_pair's_order": {"agree": 28, "disagree": 5, "too_close_to_tell": 3}}, "r²SCAN against r²SCAN+rVV10": {"on_each_member's_sign": {"agree": 9, "disagree": 0}, "on_each_pair's_order": {"agree": 34, "disagree": 0, "too_close_to_tell": 2}, "mean_difference": -14.1, "mean_absolute_difference_as_percent_of_the_mean_size": 6.8, "mean_absolute_difference_in_changes_between_members_as_percent_of_their_mean_size": 19.7}, "PBEsol against r²SCAN+rVV10": {"on_each_member's_sign": {"agree": 9, "disagree": 0}, "on_each_pair's_order": {"agree": 33, "disagree": 2, "too_close_to_tell": 1}, "mean_difference": 20.4, "mean_absolute_difference_as_percent_of_the_mean_size": 9.7, "mean_absolute_difference_in_changes_between_members_as_percent_of_their_mean_size": 25.4}, "LDA against r²SCAN+rVV10": {"on_each_member's_sign": {"agree": 9, "disagree": 0}, "on_each_pair's_order": {"agree": 32, "disagree": 3, "too_close_to_tell": 1}, "mean_difference": -57.5, "mean_absolute_difference_as_percent_of_the_mean_size": 27.5, "mean_absolute_difference_in_changes_between_members_as_percent_of_their_mean_size": 31.5}, "one-shot HSE06 against r²SCAN+rVV10": {"on_each_member's_sign": {"agree": 9, "disagree": 0}, "on_each_pair's_order": {"agree": 32, "disagree": 1, "too_close_to_tell": 3}, "mean_difference": 28.4, "mean_absolute_difference_as_percent_of_the_mean_size": 13.6, "mean_absolute_difference_in_changes_between_members_as_percent_of_their_mean_size": 46.9}, "HSE06 against r²SCAN+rVV10": {"on_each_member's_sign": {"agree": 9, "disagree": 0}, "on_each_pair's_order": {"agree": 32, "disagree": 1, "too_close_to_tell": 3}, "mean_difference": 27.0, "mean_absolute_difference_as_percent_of_the_mean_size": 12.9, "mean_absolute_difference_in_changes_between_members_as_percent_of_their_mean_size": 46.0}}}, {"quantity": "the film's gap, in eV", "methods_and_checks": ["Single points, in VASP unless another code is named, on r²SCAN+rVV10 structures that the learned potential PET-MAD searched, at 0 K with static nuclei. One-shot HSE06 is HSE06's energy and levels on r²SCAN+rVV10's orbitals, without self-consistency. The crystals' ionisation energies in HSE06, one-shot or self-consistent, against 9 from photoemission on oxides and GaN: 7% off on average (our mark is 10%), and 3 are too large in size; the changes between them are 71% off (mark 50%), and 24 of 27 go the right way. This missed our marks. A search with twice the effort, from another seed, found a lower form, by over 0.02 J/m², in 3 of 34 films with an ending or moved ions that keep their phase. The largest gain was 0.09 J/m², or 8% of their mean surface energy. The records give the forms so found, but a film with no such start may have missed as much. With hydrogen on the faces, the levels depend on which of several nearly tied arrangements is lowest. In 33 of our first 94 watered films with several forms, those within 0.1 eV of each other differed by over 0.5 eV in the vacuum's step, and by up to 1.9 eV, or 30% of an ionisation energy. One-shot gaps are wider than self-consistent ones by 10% in TiO2, 32% in CeO2, and within 5% of them in our other compounds that had both."], "members": [{"member": "antipolar orthorhombic (Pbca), (100)", "note": "It lies on another cut of the crystal than the one that breaks the fewest bonds, on which it ended higher or left its phase. Like films may lie on either cut, and a difference between them can be mainly due to that. The bare film that its change counts from lies on another cut of the crystal, so that change includes rearranging the film from one cut to the other. The bare film that its change counts from is only metastable, 0.33 J/m² over one that has left the phase, in r²SCAN+rVV10.", "r²SCAN+rVV10": 4.36, "one-shot HSE06": 5.6, "HSE06": 5.5}, {"member": "monoclinic (P2₁/c), (001)", "r²SCAN+rVV10": 4.49, "one-shot HSE06": 5.68, "HSE06": 5.59}, {"member": "monoclinic (P2₁/c), (010)", "r²SCAN+rVV10": 4.31, "one-shot HSE06": 5.49, "HSE06": 5.4}, {"member": "monoclinic (P2₁/c), (100)", "note": "It lies on another cut of the crystal than the one that breaks the fewest bonds, on which it ended higher or left its phase. Like films may lie on either cut, and a difference between them can be mainly due to that. The bare film that its change counts from lies on another cut of the crystal, so that change includes rearranging the film from one cut to the other.", "r²SCAN+rVV10": 4.2, "one-shot HSE06": 5.39, "HSE06": 5.3}, {"member": "polar orthorhombic (Pca2₁), (001)", "note": "It has left its phase, as it was cut.", "r²SCAN+rVV10": 4.54, "one-shot HSE06": 5.75, "HSE06": 5.66}, {"member": "polar orthorhombic (Pca2₁), (010)", "note": "It lies on another cut of the crystal than the one that breaks the fewest bonds, on which it ended higher or left its phase. Like films may lie on either cut, and a difference between them can be mainly due to that. The bare film that its change counts from lies on another cut of the crystal, so that change includes rearranging the film from one cut to the other. The bare film that its change counts from is only metastable, 0.37 J/m² over one that has left the phase, in r²SCAN+rVV10.", "r²SCAN+rVV10": 4.48, "one-shot HSE06": 5.72, "HSE06": 5.63}, {"member": "polar orthorhombic (Pca2₁), (100)", "note": "The bare film that its change counts from is only metastable, 0.03 J/m² over one that has left the phase, in r²SCAN+rVV10.", "r²SCAN+rVV10": 4.48, "one-shot HSE06": 5.7, "HSE06": 5.61}, {"member": "tetragonal (P4₂/nmc), (001)", "note": "A film that we count as having left this phase is 0.45 J/m² lower in r²SCAN+rVV10. Any faces with which it leaves its phase are passed over, so its faces needn't be those that it has at other thicknesses. The bare film that its change counts from is only metastable, 0.03 J/m² over one that has left the phase, in r²SCAN+rVV10.", "r²SCAN+rVV10": 4.39, "one-shot HSE06": 5.7, "HSE06": 5.55}, {"member": "tetragonal (P4₂/nmc), (110)", "note": "A film that we count as having left this phase is 0.02 J/m² lower in r²SCAN+rVV10. The bare film that its change counts from is only metastable, 0.54 J/m² over one that has left the phase, in r²SCAN+rVV10.", "r²SCAN+rVV10": 4.73, "one-shot HSE06": 5.98, "HSE06": 5.88}], "agreement": {"margin": 0.05, "all methods": {"on_each_member's_sign": {"agree": 9, "disagree": 0}, "on_each_pair's_order": {"agree": 24, "disagree": 0, "too_close_to_tell": 12}}, "one-shot HSE06 against r²SCAN+rVV10": {"on_each_member's_sign": {"agree": 9, "disagree": 0}, "on_each_pair's_order": {"agree": 24, "disagree": 0, "too_close_to_tell": 12}, "mean_difference": 1.23, "mean_absolute_difference_as_percent_of_the_mean_size": 27.6, "mean_absolute_difference_in_changes_between_members_as_percent_of_their_mean_size": 26.3}, "HSE06 against r²SCAN+rVV10": {"on_each_member's_sign": {"agree": 9, "disagree": 0}, "on_each_pair's_order": {"agree": 27, "disagree": 0, "too_close_to_tell": 9}, "mean_difference": 1.13, "mean_absolute_difference_as_percent_of_the_mean_size": 25.4, "mean_absolute_difference_in_changes_between_members_as_percent_of_their_mean_size": 17.4}}}, {"quantity": "the crystal's ionisation energy through the film's faces, as their mean, in eV", "methods_and_checks": ["Single points, in VASP unless another code is named, on r²SCAN+rVV10 structures that the learned potential PET-MAD searched, at 0 K with static nuclei. One-shot HSE06 is HSE06's energy and levels on r²SCAN+rVV10's orbitals, without self-consistency. The crystals' ionisation energies in HSE06, one-shot or self-consistent, against 9 from photoemission on oxides and GaN: 7% off on average (our mark is 10%), and 3 are too large in size; the changes between them are 71% off (mark 50%), and 24 of 27 go the right way. This missed our marks. A search with twice the effort, from another seed, found a lower form, by over 0.02 J/m², in 3 of 34 films with an ending or moved ions that keep their phase. The largest gain was 0.09 J/m², or 8% of their mean surface energy. The records give the forms so found, but a film with no such start may have missed as much. With hydrogen on the faces, the levels depend on which of several nearly tied arrangements is lowest. In 33 of our first 94 watered films with several forms, those within 0.1 eV of each other differed by over 0.5 eV in the vacuum's step, and by up to 1.9 eV, or 30% of an ionisation energy. One-shot gaps are wider than self-consistent ones by 10% in TiO2, 32% in CeO2, and within 5% of them in our other compounds that had both."], "members": [{"member": "antipolar orthorhombic (Pbca), (100)", "note": "It lies on another cut of the crystal than the one that breaks the fewest bonds, on which it ended higher or left its phase. Like films may lie on either cut, and a difference between them can be mainly due to that. The bare film that its change counts from lies on another cut of the crystal, so that change includes rearranging the film from one cut to the other. The bare film that its change counts from is only metastable, 0.33 J/m² over one that has left the phase, in r²SCAN+rVV10.", "r²SCAN+rVV10": 7.08, "one-shot HSE06": 7.83, "HSE06": 7.84}, {"member": "monoclinic (P2₁/c), (001)", "r²SCAN+rVV10": 7.5, "one-shot HSE06": 8.24, "HSE06": 8.28}, {"member": "monoclinic (P2₁/c), (010)", "r²SCAN+rVV10": 7.61, "one-shot HSE06": 8.34, "HSE06": 8.38}, {"member": "monoclinic (P2₁/c), (100)", "note": "It lies on another cut of the crystal than the one that breaks the fewest bonds, on which it ended higher or left its phase. Like films may lie on either cut, and a difference between them can be mainly due to that. The bare film that its change counts from lies on another cut of the crystal, so that change includes rearranging the film from one cut to the other.", "r²SCAN+rVV10": 6.63, "one-shot HSE06": 7.36, "HSE06": 7.34}, {"member": "polar orthorhombic (Pca2₁), (001)", "note": "It has left its phase, as it was cut."}, {"member": "polar orthorhombic (Pca2₁), (010)", "note": "It lies on another cut of the crystal than the one that breaks the fewest bonds, on which it ended higher or left its phase. Like films may lie on either cut, and a difference between them can be mainly due to that. The bare film that its change counts from lies on another cut of the crystal, so that change includes rearranging the film from one cut to the other. The bare film that its change counts from is only metastable, 0.37 J/m² over one that has left the phase, in r²SCAN+rVV10.", "r²SCAN+rVV10": 6.96, "one-shot HSE06": 7.7, "HSE06": 7.71}, {"member": "polar orthorhombic (Pca2₁), (100)", "note": "The bare film that its change counts from is only metastable, 0.03 J/m² over one that has left the phase, in r²SCAN+rVV10.", "r²SCAN+rVV10": 7.61, "one-shot HSE06": 8.36, "HSE06": 8.42}, {"member": "tetragonal (P4₂/nmc), (001)", "note": "A film that we count as having left this phase is 0.45 J/m² lower in r²SCAN+rVV10. Any faces with which it leaves its phase are passed over, so its faces needn't be those that it has at other thicknesses. The bare film that its change counts from is only metastable, 0.03 J/m² over one that has left the phase, in r²SCAN+rVV10.", "r²SCAN+rVV10": 8.06, "one-shot HSE06": 8.79, "HSE06": 8.84}, {"member": "tetragonal (P4₂/nmc), (110)", "note": "A film that we count as having left this phase is 0.02 J/m² lower in r²SCAN+rVV10. The bare film that its change counts from is only metastable, 0.54 J/m² over one that has left the phase, in r²SCAN+rVV10.", "r²SCAN+rVV10": 7.58, "one-shot HSE06": 8.3, "HSE06": 8.34}], "agreement": {"margin": 0.05, "all methods": {"on_each_member's_sign": {"agree": 8, "disagree": 0}, "on_each_pair's_order": {"agree": 25, "disagree": 0, "too_close_to_tell": 3}}, "one-shot HSE06 against r²SCAN+rVV10": {"on_each_member's_sign": {"agree": 8, "disagree": 0}, "on_each_pair's_order": {"agree": 25, "disagree": 0, "too_close_to_tell": 3}, "mean_difference": 0.736, "mean_absolute_difference_as_percent_of_the_mean_size": 10.0, "mean_absolute_difference_in_changes_between_members_as_percent_of_their_mean_size": 2.3}, "HSE06 against r²SCAN+rVV10": {"on_each_member's_sign": {"agree": 8, "disagree": 0}, "on_each_pair's_order": {"agree": 25, "disagree": 0, "too_close_to_tell": 3}, "mean_difference": 0.765, "mean_absolute_difference_as_percent_of_the_mean_size": 10.4, "mean_absolute_difference_in_changes_between_members_as_percent_of_their_mean_size": 6.2}}}, {"quantity": "the energy of the change from the bare film, against free HF at 0 K, in eV for each (HF taken up)", "methods_and_checks": ["Single points, in VASP unless another code is named, on r²SCAN+rVV10 structures that the learned potential PET-MAD searched, at 0 K with static nuclei. One-shot HSE06 is HSE06's energy and levels on r²SCAN+rVV10's orbitals, without self-consistency. It hasn't been checked against measurements. A search with twice the effort, from another seed, found a lower form, by over 0.02 J/m², in 3 of 34 films with an ending or moved ions that keep their phase. The largest gain was 0.09 J/m², or 8% of their mean surface energy. The records give the forms so found, but a film with no such start may have missed as much."], "members": [{"member": "antipolar orthorhombic (Pbca), (100)", "note": "It lies on another cut of the crystal than the one that breaks the fewest bonds, on which it ended higher or left its phase. Like films may lie on either cut, and a difference between them can be mainly due to that. The bare film that its change counts from lies on another cut of the crystal, so that change includes rearranging the film from one cut to the other. The bare film that its change counts from is only metastable, 0.33 J/m² over one that has left the phase, in r²SCAN+rVV10.", "r²SCAN+rVV10": -2.515, "r²SCAN": -2.396, "PBEsol": -2.142, "LDA": -2.523, "one-shot HSE06": -2.189, "HSE06": -2.19}, {"member": "monoclinic (P2₁/c), (001)", "r²SCAN+rVV10": -2.114, "r²SCAN": -1.984, "PBEsol": -1.859, "LDA": -2.275, "one-shot HSE06": -1.8, "HSE06": -1.805}, {"member": "monoclinic (P2₁/c), (010)", "r²SCAN+rVV10": -2.048, "r²SCAN": -1.937, "PBEsol": -1.819, "LDA": -2.23, "one-shot HSE06": -1.77, "HSE06": -1.775}, {"member": "monoclinic (P2₁/c), (100)", "note": "It lies on another cut of the crystal than the one that breaks the fewest bonds, on which it ended higher or left its phase. Like films may lie on either cut, and a difference between them can be mainly due to that. The bare film that its change counts from lies on another cut of the crystal, so that change includes rearranging the film from one cut to the other.", "r²SCAN+rVV10": -2.495, "r²SCAN": -2.387, "PBEsol": -2.136, "LDA": -2.504, "one-shot HSE06": -2.206, "HSE06": -2.208}, {"member": "polar orthorhombic (Pca2₁), (010)", "note": "It lies on another cut of the crystal than the one that breaks the fewest bonds, on which it ended higher or left its phase. Like films may lie on either cut, and a difference between them can be mainly due to that. The bare film that its change counts from lies on another cut of the crystal, so that change includes rearranging the film from one cut to the other. The bare film that its change counts from is only metastable, 0.37 J/m² over one that has left the phase, in r²SCAN+rVV10.", "r²SCAN+rVV10": -2.535, "r²SCAN": -2.419, "PBEsol": -2.162, "LDA": -2.544, "one-shot HSE06": -2.212, "HSE06": -2.213}, {"member": "polar orthorhombic (Pca2₁), (100)", "note": "The bare film that its change counts from is only metastable, 0.03 J/m² over one that has left the phase, in r²SCAN+rVV10.", "r²SCAN+rVV10": -2.078, "r²SCAN": -1.939, "PBEsol": -1.815, "LDA": -2.228, "one-shot HSE06": -1.738, "HSE06": -1.743}, {"member": "tetragonal (P4₂/nmc), (001)", "note": "A film that we count as having left this phase is 0.45 J/m² lower in r²SCAN+rVV10. Any faces with which it leaves its phase are passed over, so its faces needn't be those that it has at other thicknesses. The bare film that its change counts from is only metastable, 0.03 J/m² over one that has left the phase, in r²SCAN+rVV10.", "r²SCAN+rVV10": -1.763, "r²SCAN": -1.617, "PBEsol": -1.523, "LDA": -2.019, "one-shot HSE06": -1.391, "HSE06": -1.399}, {"member": "tetragonal (P4₂/nmc), (110)", "note": "A film that we count as having left this phase is 0.02 J/m² lower in r²SCAN+rVV10. The bare film that its change counts from is only metastable, 0.54 J/m² over one that has left the phase, in r²SCAN+rVV10.", "r²SCAN+rVV10": -2.592, "r²SCAN": -2.441, "PBEsol": -2.29, "LDA": -2.773, "one-shot HSE06": -2.231, "HSE06": -2.234}], "agreement": {"margin": 0.03, "all methods": {"on_each_member's_sign": {"agree": 8, "disagree": 0}, "on_each_pair's_order": {"agree": 21, "disagree": 0, "too_close_to_tell": 7}}, "r²SCAN against r²SCAN+rVV10": {"on_each_member's_sign": {"agree": 8, "disagree": 0}, "on_each_pair's_order": {"agree": 24, "disagree": 0, "too_close_to_tell": 4}, "mean_difference": 0.128, "mean_absolute_difference_as_percent_of_the_mean_size": 5.6, "mean_absolute_difference_in_changes_between_members_as_percent_of_their_mean_size": 5.6}, "PBEsol against r²SCAN+rVV10": {"on_each_member's_sign": {"agree": 8, "disagree": 0}, "on_each_pair's_order": {"agree": 24, "disagree": 0, "too_close_to_tell": 4}, "mean_difference": 0.299, "mean_absolute_difference_as_percent_of_the_mean_size": 13.2, "mean_absolute_difference_in_changes_between_members_as_percent_of_their_mean_size": 20.4}, "LDA against r²SCAN+rVV10": {"on_each_member's_sign": {"agree": 8, "disagree": 0}, "on_each_pair's_order": {"agree": 25, "disagree": 0, "too_close_to_tell": 3}, "mean_difference": -0.12, "mean_absolute_difference_as_percent_of_the_mean_size": 5.3, "mean_absolute_difference_in_changes_between_members_as_percent_of_their_mean_size": 31.5}, "one-shot HSE06 against r²SCAN+rVV10": {"on_each_member's_sign": {"agree": 8, "disagree": 0}, "on_each_pair's_order": {"agree": 21, "disagree": 0, "too_close_to_tell": 7}, "mean_difference": 0.325, "mean_absolute_difference_as_percent_of_the_mean_size": 14.3, "mean_absolute_difference_in_changes_between_members_as_percent_of_their_mean_size": 11.1}, "HSE06 against r²SCAN+rVV10": {"on_each_member's_sign": {"agree": 8, "disagree": 0}, "on_each_pair's_order": {"agree": 21, "disagree": 0, "too_close_to_tell": 7}, "mean_difference": 0.322, "mean_absolute_difference_as_percent_of_the_mean_size": 14.2, "mean_absolute_difference_in_changes_between_members_as_percent_of_their_mean_size": 10.8}}}, {"quantity": "the mean surface stress, in N/m", "methods_and_checks": ["Single points, in VASP unless another code is named, on r²SCAN+rVV10 structures that the learned potential PET-MAD searched, at 0 K with static nuclei. One-shot HSE06 is HSE06's energy and levels on r²SCAN+rVV10's orbitals, without self-consistency. It hasn't been checked against measurements. A search with twice the effort, from another seed, found a lower form, by over 0.02 J/m², in 3 of 34 films with an ending or moved ions that keep their phase. The largest gain was 0.09 J/m², or 8% of their mean surface energy. The records give the forms so found, but a film with no such start may have missed as much."], "members": [{"member": "antipolar orthorhombic (Pbca), (100)", "note": "It lies on another cut of the crystal than the one that breaks the fewest bonds, on which it ended higher or left its phase. Like films may lie on either cut, and a difference between them can be mainly due to that. The bare film that its change counts from lies on another cut of the crystal, so that change includes rearranging the film from one cut to the other. The bare film that its change counts from is only metastable, 0.33 J/m² over one that has left the phase, in r²SCAN+rVV10.", "r²SCAN+rVV10": -0.18}, {"member": "monoclinic (P2₁/c), (001)", "r²SCAN+rVV10": 0.69}, {"member": "monoclinic (P2₁/c), (010)", "r²SCAN+rVV10": -1.04}, {"member": "monoclinic (P2₁/c), (100)", "note": "It lies on another cut of the crystal than the one that breaks the fewest bonds, on which it ended higher or left its phase. Like films may lie on either cut, and a difference between them can be mainly due to that. The bare film that its change counts from lies on another cut of the crystal, so that change includes rearranging the film from one cut to the other.", "r²SCAN+rVV10": 0.0}, {"member": "polar orthorhombic (Pca2₁), (001)", "note": "It has left its phase, as it was cut."}, {"member": "polar orthorhombic (Pca2₁), (010)", "note": "It lies on another cut of the crystal than the one that breaks the fewest bonds, on which it ended higher or left its phase. Like films may lie on either cut, and a difference between them can be mainly due to that. The bare film that its change counts from lies on another cut of the crystal, so that change includes rearranging the film from one cut to the other. The bare film that its change counts from is only metastable, 0.37 J/m² over one that has left the phase, in r²SCAN+rVV10.", "r²SCAN+rVV10": -0.08}, {"member": "polar orthorhombic (Pca2₁), (100)", "note": "The bare film that its change counts from is only metastable, 0.03 J/m² over one that has left the phase, in r²SCAN+rVV10.", "r²SCAN+rVV10": -0.8}, {"member": "tetragonal (P4₂/nmc), (001)", "note": "A film that we count as having left this phase is 0.45 J/m² lower in r²SCAN+rVV10. Any faces with which it leaves its phase are passed over, so its faces needn't be those that it has at other thicknesses. The bare film that its change counts from is only metastable, 0.03 J/m² over one that has left the phase, in r²SCAN+rVV10.", "r²SCAN+rVV10": -2.08}, {"member": "tetragonal (P4₂/nmc), (110)", "note": "A film that we count as having left this phase is 0.02 J/m² lower in r²SCAN+rVV10. The bare film that its change counts from is only metastable, 0.54 J/m² over one that has left the phase, in r²SCAN+rVV10.", "r²SCAN+rVV10": 1.12}]}, {"quantity": "the polar shift in the film's middle, as a percentage of the crystal's", "methods_and_checks": ["Single points, in VASP unless another code is named, on r²SCAN+rVV10 structures that the learned potential PET-MAD searched, at 0 K with static nuclei. One-shot HSE06 is HSE06's energy and levels on r²SCAN+rVV10's orbitals, without self-consistency. It hasn't been checked against measurements. A search with twice the effort, from another seed, found a lower form, by over 0.02 J/m², in 3 of 34 films with an ending or moved ions that keep their phase. The largest gain was 0.09 J/m², or 8% of their mean surface energy. The records give the forms so found, but a film with no such start may have missed as much. With hydrogen on the faces, the levels depend on which of several nearly tied arrangements is lowest. In 33 of our first 94 watered films with several forms, those within 0.1 eV of each other differed by over 0.5 eV in the vacuum's step, and by up to 1.9 eV, or 30% of an ionisation energy."], "members": [{"member": "polar orthorhombic (Pca2₁), (001)", "note": "It has left its phase, as it was cut."}, {"member": "polar orthorhombic (Pca2₁), (010)", "note": "It lies on another cut of the crystal than the one that breaks the fewest bonds, on which it ended higher or left its phase. Like films may lie on either cut, and a difference between them can be mainly due to that. The bare film that its change counts from lies on another cut of the crystal, so that change includes rearranging the film from one cut to the other. The bare film that its change counts from is only metastable, 0.37 J/m² over one that has left the phase, in r²SCAN+rVV10.", "r²SCAN+rVV10": 95.0}, {"member": "polar orthorhombic (Pca2₁), (100)", "note": "The bare film that its change counts from is only metastable, 0.03 J/m² over one that has left the phase, in r²SCAN+rVV10.", "r²SCAN+rVV10": 101.0}]}]}